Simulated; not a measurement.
{"material": "amorphous C₄₅Si₂₆H₂₂N₇ at 2.226 g/cm³", "family": "covalent amorphous films", "design": {"base": "C", "second": "Si", "second_percent": 26, "third": "N", "third_percent": 7, "fourth": "H", "fourth_percent": 22, "packing": 86}, "nominal_atomic_percent": {"C": 45.0, "H": 22.0, "N": 7.0, "Si": 26.0}, "method": "One cell of this glass, which learned potentials quenched from the melt and DFT then relaxed. One cell's values scatter about the glass's. Springs hindered gas molecules from forming while it was hot, and where there is Si they also hinder any O from bonding to C or H. The density is an input. So fast a quench leaves far more dangling bonds than a real film has, and the composition may really crystallise or unmix. VASP then calculated the cells in r²SCAN+rVV10 at one k-point, without spin. A cell counts as relaxed if no force is over 0.15 eV/Å. A learned potential proposes how the ions follow a strain or a field, and directions in which it slides are pinned. That can leave one cell's modulus a fifth too high. The moduli are Voigt's averages, an upper bound. Neighbours are counted within 0.4 Å of the sum of their covalent radii but not across four-membered rings, and their means are over the atoms other than hydrogen. The mean bond length averages each kind of bond's median, and leaves out bonds to hydrogen. The formation energy is from the elements' crystals and molecules, whose runs had their own cutoff and k-meshes, with no correction. The electrons' responses are plain r²SCAN's. The spectrum is of independent electrons on a finer mesh, with the empty bands raised by HSE06's shift. The index is at 633 nm, from ε∞ in a finite field, with that spectrum's dispersion. A defect's absorption can pull a cell's index below √ε∞.", "check_against_measurements": {"summary": "Against measurements on deposited films, at their measured densities, this method's mean error, and its root-mean-square error in a change, were: Young's modulus 15% high and 31% (9 cases, and 4 with no value); index 31% high and 76% (10 cases, and 7 with no value); dielectric constant κ 4% low and 23% (13 cases, and 1 with no value). Over amorphous materials of all sorts, they were 1% high and 2% for 50 bond lengths, and 1% high and 13% for 53 coordination numbers. The index did no better than predicting no change. No formation energy or thermal conductivity was compared.", "properties": {"Young's modulus": {"bar": "missed, with an error in a change of 31%, against a bar of 22% and 143% for predicting no change", "least_change_taken_as_resolved": "37%"}, "dielectric constant κ": {"bar": "missed, with an error in a change of 23%, against a bar of 15% and 40% for predicting no change", "least_change_taken_as_resolved": "27%"}, "mean bond length": {"bar": "missed, with an error in a change of 2.7% among films, against a bar of 2% and 22% for predicting no change", "least_change_taken_as_resolved": "4%"}, "mean coordination number": {"bar": "missed, with an error in a change of 13% (15% among films), against a bar of 10% and 69% for predicting no change", "least_change_taken_as_resolved": "17%"}}, "failed": {"refractive index": "an error in a change of 76%, against a bar of 3.5% and 18% for predicting no change"}}, "atoms_in_the_cell": {"C": 53, "H": 26, "N": 8, "Si": 30}, "density_g_per_cm3": 2.226, "youngs_modulus_gpa": 138.172, "mean_coordination": 3.495, "mean_bond_length_angstrom": 1.758, "formation_energy_ev_per_atom": 0.13, "pressure_gpa": -1.486, "bulk_modulus_gpa": 88.943, "shear_modulus_gpa": 55.666, "electronic_dielectric_constant": 7.013, "hse06_gap_between_levels_at_gamma_ev": 0.83, "failures": [], "structure_from_the_learned_potential": {"cubic_cell_side_angstrom": 10.646, "positions_angstrom": {"C": [[0.661, 4.618, 7.884], [9.077, 2.929, 6.226], [2.227, 2.141, 9.365], [3.909, 8.227, 3.15], [7.109, 6.754, 4.072], [0.865, 3.943, 4.257], [5.867, 0.935, 10.004], [7.315, 7.525, 6.927], [0.285, 8.783, 3.488], [9.708, 7.489, 7.638], [4.551, 5.974, 8.775], [1.072, 9.835, 7.525], [9.937, 3.967, 5.912], [1.577, 4.395, 5.559], [9.178, 6.704, 8.864], [3.812, 0.587, 6.524], [10.366, 4.574, 10.608], [0.138, 9.159, 4.8], [7.765, 3.136, 10.291], [0.253, 5.86, 0.577], [8.807, 4.077, 3.605], [2.118, 6.706, 3.978], [5.036, 1.331, 6.383], [4.524, 5.646, 0.971], [4.325, 0.1, 1.754], [8.327, 9.598, 3.549], [2.661, 10.481, 9.382], [9.189, 3.224, 2.419], [0.309, 10.511, 1.78], [2.941, 1.184, 9.977], [8.762, 7.886, 6.702], [0.518, 4.303, 6.592], [1.503, 4.421, 3.048], [1.35, 1.584, 8.303], [0.078, 1.226, 1.829], [1.593, 0.099, 8.382], [1.544, 8.742, 2.795], [5.873, 0.33, 8.789], [4.276, 3.124, 1.029], [1.748, 9.847, 1.781], [2.973, 0.06, 2.52], [4.953, 4.231, 0.687], [5.662, 9.564, 4.795], [6.019, 5.287, 8.712], [2.015, 5.664, 2.999], [6.981, 1.733, 4.169], [4.959, 2.78, 6.885], [2.948, 10.635, 5.597], [2.509, 7.942, 3.295], [9.569, 1.862, 2.435], [10.021, 4.506, 4.518], [7.656, 5.592, 1.132], [8.117, 0.053, 6.302]], "H": [[3.435, 5.671, 0.953], [0.889, 1.89, 1.535], [6.808, 1.562, 1.678], [3.814, 5.198, 9.004], [2.315, 3.195, 9.587], [8.56, 10.238, 8.969], [8.441, 0.522, 0.294], [0.093, 5.894, 1.655], [0.285, 1.809, 8.448], [4.819, 5.938, 1.983], [1.329, 5.935, 0.425], [10.137, 5.6, 4.513], [0.43, 3.741, 10.641], [1.426, 3.847, 2.137], [2.443, 3.764, 5.779], [5.088, 0.48, 2.449], [4.34, 2.771, 7.793], [1.656, 4.798, 8.275], [0.779, 2.849, 4.27], [2.337, 6.003, 2.037], [6.241, 2.017, 3.421], [4.513, 7.47, 3.642], [1.59, 1.986, 7.31], [2.589, 1.053, 2.754], [4.345, 3.318, 6.148], [3.367, 3.289, 1.618]], "N": [[6.493, 7.582, 10.018], [9.073, 8.214, 0.882], [0.985, 8.145, 9.746], [3.832, 8.28, 0.216], [4.56, 8.699, 7.591], [4.94, 6.797, 5.989], [6.34, 8.418, 1.853], [2.202, 7.075, 7.105]], "Si": [[9.805, 4.806, 8.855], [8.565, 0.847, 3.635], [7.434, 7.521, 0.817], [6.808, 8.558, 3.549], [4.396, 1.37, 0.406], [1.99, 6.219, 5.62], [8.995, 9.207, 5.375], [3.803, 9.864, 4.145], [8.275, 2.955, 8.349], [7.253, 6.792, 8.663], [0.885, 8.076, 7.951], [7.72, 0.438, 8.08], [7.727, 5.536, 2.98], [1.061, 10.377, 5.8], [7.742, 3.205, 4.954], [7.34, 1.5, 0.312], [6.592, 6.151, 5.753], [5.685, 8.392, 6.287], [6.527, 4.462, 10.444], [3.951, 7.077, 7.393], [4.838, 6.983, 10.302], [10.169, 7.352, 10.402], [4.216, 10.279, 8.146], [6.434, 0.501, 5.432], [8.846, 4.095, 0.813], [4.695, 8.911, 1.595], [9.592, 1.162, 5.751], [9.613, 9.182, 2.255], [6.427, 4.01, 7.314], [2.269, 9.067, 10.584]]}}, "structure_relaxed_by_dft": {"cubic_cell_side_angstrom": 10.646, "positions_angstrom": {"C": [[0.663, 4.615, 7.842], [9.075, 2.911, 6.165], [2.233, 2.149, 9.393], [3.899, 8.206, 3.155], [7.112, 6.748, 4.072], [0.868, 3.916, 4.235], [5.881, 0.949, 10.028], [7.316, 7.565, 6.921], [0.25, 8.73, 3.476], [9.714, 7.498, 7.622], [4.576, 5.975, 8.763], [1.055, 9.836, 7.54], [9.946, 3.943, 5.872], [1.606, 4.322, 5.534], [9.186, 6.691, 8.839], [3.787, 0.61, 6.517], [10.408, 4.6, 10.574], [0.128, 9.184, 4.768], [7.781, 3.157, 10.292], [0.266, 5.877, 0.589], [8.81, 4.108, 3.569], [2.15, 6.669, 4.0], [5.004, 1.366, 6.307], [4.518, 5.646, 0.972], [4.319, 0.091, 1.761], [8.316, 9.621, 3.535], [2.635, 10.479, 9.408], [9.229, 3.234, 2.379], [0.304, 10.508, 1.745], [2.925, 1.178, 10.015], [8.762, 7.925, 6.701], [0.541, 4.235, 6.566], [1.501, 4.409, 3.027], [1.318, 1.602, 8.349], [0.05, 1.213, 1.743], [1.576, 0.113, 8.389], [1.517, 8.69, 2.793], [5.849, 0.337, 8.813], [4.281, 3.123, 1.045], [1.731, 9.83, 1.776], [2.939, 0.038, 2.496], [4.968, 4.23, 0.704], [5.662, 9.574, 4.759], [6.053, 5.305, 8.72], [2.044, 5.646, 3.003], [6.955, 1.741, 4.081], [5.014, 2.718, 7.078], [2.979, 10.565, 5.563], [2.496, 7.914, 3.308], [9.551, 1.866, 2.396], [10.016, 4.529, 4.503], [7.652, 5.587, 1.112], [8.074, 0.099, 6.279]], "H": [[3.426, 5.661, 0.897], [0.864, 1.887, 1.461], [6.856, 1.549, 1.691], [3.836, 5.194, 8.995], [2.354, 3.208, 9.596], [8.516, 10.182, 8.945], [8.493, 0.569, 0.3], [0.089, 5.891, 1.67], [0.251, 1.802, 8.562], [4.777, 5.972, 1.986], [1.346, 5.977, 0.45], [10.158, 5.624, 4.509], [0.461, 3.752, 10.604], [1.407, 3.848, 2.104], [2.481, 3.686, 5.719], [5.083, 0.443, 2.482], [4.716, 2.558, 8.132], [1.654, 4.861, 8.218], [0.755, 2.824, 4.23], [2.386, 6.0, 2.047], [6.21, 2.047, 3.346], [4.512, 7.439, 3.63], [1.5, 2.041, 7.361], [2.556, 1.041, 2.715], [4.175, 3.299, 6.663], [3.359, 3.291, 1.618]], "N": [[6.495, 7.601, 10.014], [9.064, 8.225, 0.862], [0.976, 8.131, 9.742], [3.82, 8.272, 0.214], [4.525, 8.76, 7.589], [4.946, 6.836, 6.002], [6.329, 8.402, 1.854], [2.207, 7.052, 7.117]], "Si": [[9.803, 4.807, 8.829], [8.538, 0.864, 3.615], [7.43, 7.538, 0.808], [6.791, 8.574, 3.549], [4.406, 1.369, 0.423], [2.005, 6.176, 5.637], [8.981, 9.251, 5.375], [3.773, 9.851, 4.1], [8.29, 2.965, 8.38], [7.256, 6.818, 8.65], [0.902, 8.073, 7.946], [7.676, 0.411, 8.077], [7.717, 5.548, 2.951], [1.149, 10.311, 5.801], [7.772, 3.17, 4.862], [7.356, 1.515, 0.309], [6.579, 6.189, 5.765], [5.663, 8.464, 6.29], [6.54, 4.481, 10.466], [3.961, 7.115, 7.403], [4.838, 6.987, 10.299], [10.166, 7.352, 10.394], [4.162, 10.369, 8.152], [6.363, 0.561, 5.371], [8.892, 4.118, 0.779], [4.678, 8.904, 1.599], [9.591, 1.155, 5.736], [9.607, 9.176, 2.253], [6.442, 4.017, 7.324], [2.25, 9.068, 10.592]]}}, "run_times": ["melt and quenches on learned NEPs in LAMMPS, and an anneal on PET-MAD-S 1.6, 6 runs (116 to 118 atoms): 5,197 to 6,045 s each on 4 vCPUs (AMD EPYC).", "r²SCAN+rVV10 relaxation in VASP, 6 runs (116 to 118 atoms): 348 to 1,263 s each on 16 vCPUs (AMD EPYC, Intel Xeon).", "r²SCAN response to a field in VASP, with no result, 2 runs: 54 to 85 s each on 16 vCPUs (AMD EPYC, Intel Xeon).", "r²SCAN+rVV10 elastic constants in VASP, 6 runs (116 to 118 atoms): 622 to 1,415 s each on 16 vCPUs (AMD EPYC, Intel Xeon).", "HSE06 levels in VASP, 4 runs (116 to 118 atoms): 76 to 223 s each on 16 vCPUs (AMD EPYC, Intel Xeon).", "r²SCAN optical spectrum in VASP, 4 runs (116 to 118 atoms): 444 to 744 s each on 16 vCPUs (AMD EPYC, Intel Xeon).", "r²SCAN response to a field in VASP, 2 runs (117 to 118 atoms): 1,592 to 2,150 s each on 16 vCPUs (AMD EPYC, Intel Xeon).", "r²SCAN response to a field in VASP (again, by damped steps, as the Born charges had missed their sum rule) (117 atoms): 6,638 s on 16 vCPUs (AMD EPYC).", "r²SCAN+rVV10 force constants in VASP, 2 runs (117 to 118 atoms): 566 to 916 s each on 16 vCPUs (AMD EPYC, Intel Xeon)."]}